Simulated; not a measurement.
{"formula": "Y2RuIr", "space_group": "P4/mmm", "property": "electric field gradients and quadrupole couplings", "method": {"name": "r²SCAN", "program": "dft", "known_error": "These runs use's own PAW data, which differ from the ground state's."}, "notes": ["The gradients are for atoms at rest. Vzz is the tensor's principal value of largest size. A coupling is the size of eQVzz/h, for the isotope's tabulated quadrupole moment Q (Stone, IAEA, INDC(NDS)-0833, 2021).", "Spin–orbit coupling is left out, which can move the gradients at and beside Ir. In our tests it moved some heavy elements' by next to nothing, and Bi's in Bi₂Se₃ by over half."], "caution": "Some of these results are doubtful; see the notes after them.", "structure": {"cell": {"a": 3.407, "c": 6.788}, "sites": [["Y", "2g", 0, 0, 0.2477], ["Ru", "1c", 0.5, 0.5, 0], ["Ir", "1d", 0.5, 0.5, 0.5]], "relaxed_in": "r²SCAN", "starting_structure": "a calculated one from the Alexandria database"}, "values": {"sites": {"Y": {"Vzz_1e21_V_per_m2": 0.27, "asymmetry": 0.0}, "Ru": {"Vzz_1e21_V_per_m2": 1.92, "asymmetry": 0.0, "isotope": "101Ru", "quadrupole_coupling_size_MHz": 21.3, "highest_NQR_line_MHz": 6.4}, "Ir": {"Vzz_1e21_V_per_m2": -7.0, "asymmetry": 0.0, "Vzz_axis": "along c", "isotope": "191Ir", "quadrupole_coupling_size_MHz": 138, "highest_NQR_line_MHz": 69.0}}}, "ground_state": {"method": "r²SCAN", "program": "dft", "energy_above_hull_meV_per_atom": 52, "magnetic_order": "none"}, "notes_on_the_results": {"notes": ["By Löwdin's projections in the DFT code, Ir's d orbitals hold 8.12 electrons, and dxy + dx²−y² − (dxz + dyz)/2 − dz² is 0.00, with z along the axis of Vzz. These counts move charge from anions to cations, so they compare only between sites with like neighbours, and to about 0.03 electron. A positive imbalance makes Vzz more positive, but uneven p orbitals, which aren't counted, often outweigh it.", "The gradient at Ir is less sure than the known error says.", "At Y and Ru, a coarser mesh of k-points may change the gradient by up to a quarter, or by 0.04 × 10²¹ V/m² where it is small.", "The remaining notes are on the crystal's structure and ground state.", "Another structure of this formula, one from the Materials Project in space group Fm-3m, lies 21 meV per atom below the crystal."]}, "run_times": {"this_property": ["r²SCAN single point with electric field gradients (4 atoms, 12,672 k-points): 80 s on 4 vCPUs (Intel Xeon).", "r²SCAN single point with electric field gradients on a coarser k-mesh as a check (4 atoms, 5,054 k-points): 26 s on 4 vCPUs (Intel Xeon).", "r²SCAN single point (4 atoms, 2,700 k-points): 33 s on 4 vCPUs (Intel Xeon).", "Together these used 9.3 vCPU-minutes."]}}